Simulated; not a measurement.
{"formula": "Zr3NiRh2Zn3", "space_group": "P-62m", "property": "orbital make-up of the electronic states", "method": {"name": "r²SCAN, with Löwdin's projections of the states", "program": "our DFT code", "known_error": "In our tests on 61 crystals, our DFT code and VASP agreed within 0.05 eV on a centre and 1 point on a share nine times in ten, but another choice of orbitals often changes a share by 10 to 60% of itself, and typically moves a centre by 0.1 eV, or by 0.3 for an early metal's d and 0.7 for a metal's p."}, "notes": ["Our DFT code projects the states on free atoms' orbitals, made orthogonal by Löwdin's method, and our own script averages over energy, so counts and shares are approximate.", "A shell's centre is the mean energy of the middle 80% of its filled states, over all its element's atoms, and its marks are the means around their 10% and 90% points. Its count includes its share of the bonds, so a formally empty shell has one too.", "In our tests against measurement (in arXiv:1505.05245 and arXiv:2007.11150), r²SCAN put the d states of Zn and Cd 1.6 to 3.2 eV too high.", "Energies are from the Fermi level, and states are counted down to −12 eV, or −17 for Zr 4d and Zn 3d. A shell may have gaps between its marks, so its centre is a mean and needn't be a level. Weight in a distant band can pull a mark far out, and the centre too.", "Densities of states are of both spins, and are converged to about 5%, except beside narrow peaks and in dips. Those at the Fermi level are averaged over about 0.1 eV, so beside a steep edge they take in its tail.", "The rest of the states lies in shells that aren't named, such as most elements' outer s, or in no orbital, as between the atoms. Most metals' empty p shells aren't projected on, so their neighbours' counts and shares take in part of that weight."], "structure": {"cell": {"a": 7.021, "c": 3.441}, "sites": [["Zr", "3f", 0.4027, 0, 0], ["Ni", "1a", 0, 0, 0], ["Rh", "2d", "1/3", "2/3", 0.5], ["Zn", "3g", 0.7514, 0, 0.5]], "relaxed_in": "r²SCAN", "starting_structure": "a calculated one from the Open Quantum Materials Database"}, "values": {"filled_shells": {"Zr 4d": {"electrons_per_atom": 3.2, "centre_eV": -2.43, "lower_mark_eV": -5.1, "upper_mark_eV": -0.3}, "Ni 3d": {"electrons_per_atom": 9.0, "centre_eV": -1.84, "lower_mark_eV": -3.0, "upper_mark_eV": -1.0}, "Rh 4d": {"electrons_per_atom": 8.4, "centre_eV": -3.08, "lower_mark_eV": -4.3, "upper_mark_eV": -1.7}, "Zn 3d": {"electrons_per_atom": 9.9, "centre_eV": -7.25, "lower_mark_eV": -7.5, "upper_mark_eV": -7.0}}, "states_at_the_fermi_level_per_eV_per_atom": 0.66, "mean_states_per_eV_per_atom_in_ranges_from_the_fermi_level": {"−1.5 to 0 eV": 0.65, "−0.3 to 0 eV": 0.62, "0 to 0.3 eV": 0.79, "0 to 1.5 eV": 0.58}, "shares_at_the_fermi_level_percent": {"Zr 4d": 53, "Rh 4d": 11, "Ni 3d": 7, "Zn 3d": 1, "the rest": 29}, "states_at_the_fermi_level_per_eV_per_atom_of_its_element": {"Zr 4d": 1.04, "Ni 3d": 0.4, "Rh 4d": 0.32, "Zn 3d": 0.012}}, "ground_state": {"method": "r²SCAN", "program": "our DFT code", "energy_above_hull_meV_per_atom": 30, "magnetic_order": "none"}, "notes_on_the_results": {"notes": ["Within 1.5 eV of the Fermi level the density of states, per eV and atom and averaged over about 0.1 eV, is highest (1.28) at the lower end of that range. Within 1.5 eV of the Fermi level it is lowest (0.30) at +0.90 eV."]}, "run_times": {"this_property": ["Our DFT code, r²SCAN single point with density of states (9 atoms, 360 k-points, 2,299-point k-mesh for the density of states): 24 s on 16 vCPUs (AMD EPYC)."]}}